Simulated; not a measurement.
{"subject": "Segregation of Cl in place of Co to the coincidence interface of B20 CoSi(001) with Ta-terminated WC-type TaN(0001)", "series": ["Guests in place of Co at the coincidence interface of B20 CoSi(001) with Ta-terminated WC-type TaN(0001), in which the guest changes", "Cl in place of Co at the interfaces of CoSi (B20), in which the other material or the faces that meet changes"], "method": "Plane-wave PAW r²SCAN, at a cutoff of 510 eV, with no spin–orbit coupling, zero-point energy or entropy. The periodic cell has 307 sites and one guest for every 1.54 nm² of the interface, 8.8 Å from its images. Its size is fixed, and its second interface, whose atoms are held, is 11.5 Å away across the CoSi. The learned potential PET-MAD proposed forms at the interface from 100 starts. r²SCAN relaxed 9 of those forms, mostly the likeliest to be lowest. The perfect crystal, in a cell of 128 sites, was searched likewise. Throughout, the perfect crystal included, the guest replaces one Co atom. It may prefer another sort of site, which isn't compared here. A guest beside a vacancy wasn't tried, and a large one may lie lower there. Nor was it tried on the sites of the TaN or inside that, where it may lie lower. Relaxations ran to 0.015 eV/Å, looser than the program's default, on 3 k-points with a Gaussian smearing of 0.25 eV. Each energy is a single point on 18 k-points, at a smearing of 0.15 eV, with a search for lower electronic states, extrapolated to no smearing. In those the program solves a few k-points and interpolates to the rest, which isn't its default, and the search's trials take a coarser mesh. The other cells' meshes are about as dense. The other methods are such single points on r²SCAN's lowest structures, scaled to their own volume of CoSi: PBEsol (480 eV, lengths × 1.0007) and RPBE (480 eV, lengths × 1.0174). Neighbours are an element's atoms up to 1.25 times as far as its nearest. A segregation energy is a form's energy less that of the guest's lowest form in the perfect crystal, so a negative one means that the interface binds it. The perfect crystal's lowest form was also relaxed in r²SCAN in a cell of 432 sites. That changes its lowest energy by -0.12 eV in r²SCAN, and the segregation energies count from there. PBEsol and RPBE take r²SCAN's change. Whether the guest would dissolve or precipitate isn't tested.", "known_errors": "In our tests on 6 cases at interfaces, twice the area moved the lowest segregation energy by 0.04 eV on average (8% of the mean size, and at most 0.11 eV), and the change in the work of separation by 0.07 eV on average (8% of the mean size, and at most 0.18 eV). Harder searches on other potentials found a form over 0.05 eV lower, in the bulk or at the interface, in none of 20 random cases, and on the faces in 4 of 20. None of those tests had a compound wire or SiO2. ", "lab_check": "Too few measurements could be compared to pass or fail our segregation energies at interfaces. Against the only one, a loosely measured enthalpy at Al's interface with Al₂O₃, r²SCAN bound the guest too weakly, by 57% of the measured size.", "clean_interface": {"method": "r²SCAN", "surface_cells_of_wire_and_partner": [8, 21], "angle_between_their_shortest_lattice_vectors_deg": 0.0, "wire_strain_percent": 0, "partner_principal_strains_percent": [-0.5, -1.5], "wire_thickness_A": 11.5, "partner_thickness_A": 10.9, "wire_atoms_in_a_full_layer": 32, "wire_atoms_added_at_the_interface": 0, "wires_outer_layers": [{"atoms": 32, "spacing_from_the_partners_first_layer_A": 2.45}], "pairs_across_the_interface": {"Co-N": {"shortest_A": 3.55}, "Co-Ta": {"shortest_A": 2.39, "within_3.55_A": {"pairs_per_nm2": 27.3, "mean_A": 2.94}}, "Si-N": {"shortest_A": 3.57}, "Si-Ta": {"shortest_A": 2.43, "within_3.37_A": {"pairs_per_nm2": 27.3, "mean_A": 2.88}}}, "work_of_separation_J_m2": 4.14, "work_of_parting_one_layer_within_the_wire_J_m2": 3.03, "doubts": ["Some of these results are doubtful; see the notes after them."], "found_by": "learned potentials' searches over translations and the number of the wire's formula units, with the lowest forms relaxed in r²SCAN. The orientation and termination were chosen, and the interface was kept sharp.", "notes_on_the_results": {"doubts": ["It has an electronic state 0.25 eV a cell below the one in which it was relaxed."]}}, "doubts": ["Some of these results are doubtful; see the notes after them."], "in_the_perfect_crystal": [{"form": "in place of Co", "r²SCAN": {"site_without_the_guest": {"neighbours": "7 Si at a mean 2.35 Å and 6 Co at a mean 2.70 Å", "Voronoi_volume_A3": 10.5}, "guest_off_that_site_A": 0.72, "guest_to_neighbours_A": {"Si": [2.15, 2.29, 2.53, 2.53, 2.56], "Co": [2.17, 2.67]}, "guest_Voronoi_volume_A3": 12.0, "largest_move_of_the_host_A": 0.4, "guest_Bader_charge_e": -1.01}}], "at_the_interface": [{"form": "in place of Co, 0.5 Å from the plane", "such_places_per_nm2": 0.65, "r²SCAN": {"site_without_the_guest": {"neighbours": "5 Si at a mean 2.33 Å, 3 Ta at a mean 2.77 Å and 3 Co at a mean 2.61 Å", "Voronoi_volume_A3": 11.6}, "guest_off_that_site_A": 0.98, "guest_to_neighbours_A": {"Si": [2.27, 2.73], "Ta": [2.33, 2.34, 2.36], "Co": [2.39], "N": [2.99]}, "guest_Voronoi_volume_A3": 13.5, "largest_move_of_the_host_A": 0.35, "guest_Bader_charge_e": -0.99, "segregation_energy_eV": -3.18}}, {"form": "off its site, 0.4 Å from the plane, with one Co site left empty 1.6 Å away", "such_places_per_nm2": 0.65, "r²SCAN": {"site_without_the_guest": {"neighbours": "5 Si at a mean 2.29 Å, 2 Ta at a mean 2.66 Å and 3 Co at a mean 2.66 Å", "Voronoi_volume_A3": 11.5}, "guest_off_that_site_A": 1.57, "guest_to_neighbours_A": {"Co": [2.06], "Ta": [2.3, 2.32, 2.43], "Si": [2.67, 2.67, 3.1, 3.16]}, "guest_Voronoi_volume_A3": 14.0, "largest_move_of_the_host_A": 0.75, "guest_Bader_charge_e": -0.86, "segregation_energy_eV": -3.11}}, {"form": "off its site, 0.6 Å from the plane, with one Co site left empty 1.7 Å away", "such_places_per_nm2": 0.65, "r²SCAN": {"site_without_the_guest": {"neighbours": "6 Si at a mean 2.30 Å and 5 Co at a mean 2.67 Å", "Voronoi_volume_A3": 11.0}, "guest_off_that_site_A": 1.7, "guest_to_neighbours_A": {"Ta": [2.35, 2.38, 2.38], "Si": [2.64, 2.72, 2.74, 2.83], "Co": [3.03, 3.15, 3.15, 3.15, 3.16, 3.71]}, "guest_Voronoi_volume_A3": 15.0, "largest_move_of_the_host_A": 1.48, "guest_Bader_charge_e": -0.89, "segregation_energy_eV": -2.83}}, {"form": "in place of Co, 1.4 Å from the plane (the roomiest site)", "such_places_per_nm2": 0.65, "r²SCAN": {"site_without_the_guest": {"neighbours": "6 Si at a mean 2.39 Å, 5 Co at a mean 2.77 Å and 3 Ta at a mean 3.26 Å", "Voronoi_volume_A3": 12.3}, "guest_off_that_site_A": 0.78, "guest_to_neighbours_A": {"Si": [2.14, 2.43], "Co": [2.34, 2.87], "Ta": [2.57]}, "guest_Voronoi_volume_A3": 14.3, "largest_move_of_the_host_A": 0.5, "guest_Bader_charge_e": -0.94, "segregation_energy_eV": -2.64}}, {"form": "in place of Co, 0.5 Å from the plane", "such_places_per_nm2": 0.65, "r²SCAN": {"site_without_the_guest": {"neighbours": "5 Si at a mean 2.31 Å, 2 Ta at a mean 2.68 Å and 3 Co at a mean 2.60 Å", "Voronoi_volume_A3": 11.5}, "guest_off_that_site_A": 1.05, "guest_to_neighbours_A": {"Si": [2.23, 2.72], "Ta": [2.31, 2.32, 2.37], "Co": [2.53, 3.09]}, "guest_Voronoi_volume_A3": 13.7, "largest_move_of_the_host_A": 0.25, "guest_Bader_charge_e": -1.12, "segregation_energy_eV": -2.61}}, {"form": "in place of Co, 0.4 Å from the plane", "such_places_per_nm2": 0.65, "r²SCAN": {"site_without_the_guest": {"neighbours": "5 Si at a mean 2.38 Å, 3 Ta at a mean 2.69 Å and 3 Co at a mean 2.71 Å", "Voronoi_volume_A3": 11.9}, "guest_off_that_site_A": 0.76, "guest_to_neighbours_A": {"Ta": [2.28, 2.36, 2.37], "Si": [2.43, 2.64, 2.66, 2.94, 2.98], "Co": [2.98, 3.18, 3.31, 3.61, 3.62], "N": [3.03]}, "guest_Voronoi_volume_A3": 13.9, "largest_move_of_the_host_A": 0.45, "guest_Bader_charge_e": -0.92, "segregation_energy_eV": -2.56}}, {"form": "in place of Co, 0.4 Å from the plane", "such_places_per_nm2": 0.65, "r²SCAN": {"site_without_the_guest": {"neighbours": "5 Si at a mean 2.38 Å, 2 Ta at a mean 2.51 Å and 3 Co at a mean 2.68 Å", "Voronoi_volume_A3": 11.8}, "guest_off_that_site_A": 0.86, "guest_to_neighbours_A": {"Ta": [2.26, 2.36, 2.41], "Si": [2.27], "Co": [2.75, 2.9, 3.28], "N": [3.01]}, "guest_Voronoi_volume_A3": 14.1, "largest_move_of_the_host_A": 0.56, "guest_Bader_charge_e": -0.97, "segregation_energy_eV": -2.49}}, {"form": "in place of Co, 2.7 Å from the plane (the tightest site)", "such_places_per_nm2": 0.65, "r²SCAN": {"site_without_the_guest": {"neighbours": "7 Si at a mean 2.33 Å and 6 Co at a mean 2.68 Å", "Voronoi_volume_A3": 10.2}, "guest_off_that_site_A": 1.29, "guest_to_neighbours_A": {"Co": [2.11, 2.22], "Si": [2.18, 2.27, 2.58, 2.64]}, "guest_Voronoi_volume_A3": 12.9, "largest_move_of_the_host_A": 1.04, "guest_Bader_charge_e": -0.96, "segregation_energy_eV": -1.46}}], "lowest_form": {"segregation_energy_eV": {"r²SCAN": -3.18, "PBEsol": -3.02, "RPBE": -2.81}, "agreement": "The methods agree on the sign. In r²SCAN, PBEsol and RPBE the interface binds the guest. They span 0.37 eV, or 12% of the largest."}, "cohesion": {"method": "The cell is parted between its two materials by 13 Å of vacuum, with a dipole correction, and relaxed. The change in the work of separation is the guest's energy on the faces less that in its lowest form at the interface (Rice and Wang's measure), so a positive one strengthens it and a negative one embrittles it. This is ideal brittle parting, with no plasticity, and it matters only as far as the guest gathers there. r²SCAN relaxed 8 forms on the faces, all but one from the potential. The two materials stay joined at the cell's second interface.", "lab_check": "This sort missed its lab check, of the sign of a guest's effect on adhesion. With the guest in the lowest form that counted on either face, r²SCAN (in some cases r²SCAN+rVV10) had the right sign in 12 of 13 cases where it lowers a measured adhesion, and in 6 of 11 where it raises one (3 of 11 before we found values on oxides' faces unsound, and stopped counting them). With the guest kept on the wire's face those were 9 of 13 and 9 of 11. Most of the measurements are loose, and a bare face can be far more reactive than a real one.", "doubts": ["Some of these results are doubtful; see the notes after them."], "with_the_guest_on_the_face_of_the_wire": {"form": "2.0 Å beyond the outermost plane of the face of CoSi, with one Co site left empty 2.8 Å away", "r²SCAN": {"site_without_the_guest": {"neighbours": "5 Si at a mean 2.31 Å and 3 Co at a mean 2.68 Å"}, "guest_off_that_site_A": 2.75, "guest_to_neighbours_A": {"Si": [2.1]}, "largest_move_of_the_host_A": 0.18, "guest_Bader_charge_e": -0.78, "change_in_work_function_eV": 0.18, "segregation_energy_eV": -7.84}, "change_in_work_of_separation_eV_per_guest": {"r²SCAN": -4.66, "PBEsol": -4.15, "RPBE": -4.51}, "at_this_coverage": {"r²SCAN": {"J_m2": -0.49, "percent_of_the_clean_work": -11.7}}, "agreement": "The methods agree on the sign. In r²SCAN, PBEsol and RPBE it lowers the work of this parting, which isn't the easiest. They span 0.51 eV, or 11% of the largest."}, "with_the_guest_on_the_face_of_the_other_material": {"form": "1.8 Å beyond the outermost plane of the face of TaN, with one Co site left empty on the other face", "r²SCAN": {"site_without_the_guest": {"neighbours": "5 Si at a mean 2.31 Å and 3 Co at a mean 2.68 Å"}, "guest_to_neighbours_A": {"Ta": [2.53, 2.53, 2.53], "N": [3.27]}, "largest_move_of_the_host_A": 0.2, "guest_Bader_charge_e": -0.69, "change_in_work_function_eV": -0.15, "segregation_energy_eV": -9.3}, "change_in_work_of_separation_eV_per_guest": {"r²SCAN": -6.12, "PBEsol": -5.76, "RPBE": -5.81}, "at_this_coverage": {"r²SCAN": {"J_m2": -0.64, "percent_of_the_clean_work": -15.4}}, "agreement": "The methods agree on the sign. In r²SCAN, PBEsol and RPBE it lowers the work of separation of the interface. They span 0.36 eV, or 6% of the largest."}, "notes_on_the_results": {"doubts": ["In r²SCAN and RPBE, on the faces, the cell without the guest is magnetic, which may be an artefact.", "The clean CoSi parts more easily within itself, so this isn't where the joint would break, and its own atoms may also gain by staying on the other face."]}}, "structure": {"about": "The lowest form at the interface, relaxed in r²SCAN, in Å, from the guest outwards. The interface is normal to z.", "cell": [[8.764, 0.0, 0.0], [-4.382, 17.529, 0.0], [-0.312, -1.051, 22.454]], "atoms": "Cl 0.00 0.00 0.00; Si -1.40 -0.66 -1.66; Ta 0.03 1.81 1.47; Ta 1.53 -0.86 1.55; Ta -1.54 -0.87 1.57; Co -0.32 1.71 -1.63; Si 1.79 1.91 -0.75; N 0.01 0.02 2.99; Co -0.37 -2.65 -1.53; Si -2.42 1.76 -0.84; Si 1.66 -2.60 -0.53; Si 0.96 -1.34 -2.76; Si 3.08 -0.37 -0.85; Co 1.86 0.73 -2.70; Co -3.34 -0.29 -0.57; Si -2.46 -2.50 -0.55; Ta 0.01 -3.29 1.52; Ta 3.00 1.64 1.50; Ta -2.94 1.72 1.56; Si -0.41 0.82 -3.67; Co -2.59 0.80 -2.86; Co 0.72 3.88 -0.67; N -1.43 2.55 2.95; N 1.50 2.53 2.96; N -2.91 -0.01 3.01; N 1.49 -2.51 3.01; Co -1.34 -1.45 -3.71; N -1.45 -2.50 3.05; N 2.96 0.01 3.00; Si 0.94 3.02 -2.90; Si -1.29 3.82 -1.49; Co 3.97 1.76 -1.42; Ta -1.43 4.23 1.41; Si -3.56 -1.35 -2.73; Ta 0.03 1.69 4.40; Ta -1.43 -0.82 4.45; Ta 4.39 -0.92 1.56; Ta 1.48 -0.82 4.44; Ta 2.98 -3.42 1.57; Ta 1.55 4.26 1.58; Ta -2.95 -3.39 1.72; Co 1.83 -3.65 -2.58; Co 3.98 -2.56 -1.12; Co 0.80 -4.81 -0.44; Co 3.06 -1.41 -3.61; Co -1.33 2.96 -3.76; Co 0.89 -0.51 -4.92; Si 3.10 3.91 -0.86; Si -0.47 -3.60 -3.53; Co -3.38 3.76 -0.66; Co -2.62 -3.57 -2.62; Si -1.30 -4.86 -1.18; Si 3.92 0.83 -3.59; Si -3.51 3.00 -2.88; Ta -2.89 1.69 4.42; Ta 0.03 -3.32 4.47; Ta 2.95 1.69 4.42; Si 1.75 1.64 -5.04; Co 3.05 2.95 -3.73; Si 3.07 -4.87 -0.86; N 0.03 -4.98 3.04; Si 1.73 -2.77 -4.84; N 0.05 5.05 3.00; N 0.04 0.02 5.87; N -4.36 2.56 3.01; Si -2.66 1.66 -5.05; N 4.40 -2.53 3.10; Si -1.27 -0.54 -5.79; Co 1.81 5.11 -2.70; Co -3.55 -0.50 -4.92; Co -0.38 1.69 -5.89; Ta -1.41 -5.81 1.51; Si -2.70 -2.75 -4.87; Si 1.66 5.97 -0.57; Ta 1.53 -5.80 1.69; Ta -1.42 4.20 4.40; Co -0.41 6.06 -1.47; Ta -4.35 4.24 1.56; Si 3.92 -3.55 -3.37; Ta 1.50 4.20 4.43; Ta -2.89 -3.34 4.53; Ta 4.41 -0.83 4.46; Ta 2.95 -3.33 4.50; Co -0.38 -2.70 -5.73; Si -0.45 5.20 -3.62; Co 0.87 3.90 -4.99; Si 0.91 -5.77 -2.62; Co -2.63 5.13 -2.79; Si -2.55 5.87 -0.64; N -1.42 2.52 5.85; N -2.88 5.05 3.00; N 1.49 2.52 5.86; N -2.89 0.02 5.88; Si 3.09 -0.55 -5.78; N -2.89 -5.04 3.08; N 2.95 0.01 5.88; N -1.43 -2.50 5.93; N 1.49 -2.49 5.92; N 2.98 -5.02 3.11; N 2.97 5.09 3.02; Ta 0.01 6.72 1.52; Co 0.87 -4.92 -4.76; Co -1.36 -5.83 -3.47; Si -1.28 3.84 -5.86; Co 5.33 -4.74 -0.41; Co -0.43 -7.05 -1.26; Co -3.54 3.90 -5.00; Co 3.97 1.71 -5.90; Si 0.92 -1.41 -7.16; Si 1.69 -7.19 -0.48; Co 1.79 0.75 -7.16; Co 3.04 -5.83 -3.47; Co 3.95 -2.69 -5.70; Ta -4.34 4.21 4.44; Ta -1.42 -5.83 4.50; Ta 0.04 1.69 7.31; Ta -1.42 -0.82 7.32; Ta 4.40 -5.90 1.60; Ta 1.50 -5.83 4.53; Ta 1.50 -0.82 7.35; Ta -2.86 6.80 1.67; Si -1.29 -4.95 -5.60; Co -2.59 0.76 -7.14; Si 3.10 3.85 -5.85; N -4.34 2.52 5.86; N 0.04 5.02 5.88; N 0.04 -4.99 5.95; N 4.41 -2.50 5.94; Co -4.82 6.04 -1.32; Si 0.93 7.37 -2.70; Si 0.91 3.02 -7.26; Si -4.86 5.18 -3.56; Si 1.74 6.03 -4.96; Si -3.50 -1.38 -7.10; Co 1.77 -3.65 -6.94; Ta -2.88 1.68 7.32; Ta 2.95 1.68 7.29; Ta 0.05 6.70 4.46; Si -0.44 0.78 -8.00; Si 3.08 -4.95 -5.60; Ta 0.04 -3.32 7.38; Co 3.93 -7.04 -1.21; Co -1.30 -1.45 -7.92; N -1.41 -7.47 3.09; Si 5.25 -5.75 -2.59; Co -2.60 -3.63 -6.92; N 1.50 -7.50 3.08; N -2.88 5.02 5.88; Co 0.87 8.19 -0.44; Co -1.36 7.31 -3.59; N 1.50 7.53 3.04; N -1.40 7.55 3.06; Si -2.66 6.03 -4.99; N 2.96 5.02 5.88; N -2.88 -5.00 5.98; Si -1.30 8.14 -1.08; N 2.96 -5.00 5.97; Ta 0.05 -8.22 1.58; Co -0.41 6.08 -5.84; Ta -1.42 4.18 7.31; Ta -2.88 6.70 4.48; Si -3.50 7.34 -2.70; Co 5.22 -4.89 -4.73; Ta 1.50 4.18 7.34; Ta -4.35 -0.83 7.35; Si -0.43 -3.60 -7.80; Si -3.48 3.02 -7.27; Ta 4.42 -5.84 4.54; Ta 2.96 -3.33 7.39; Ta -2.88 -3.33 7.42; Co 1.77 -8.06 -2.58; Co 3.01 -1.46 -8.00; Si -0.47 -7.99 -3.41; Co -1.33 2.94 -8.08; N 0.05 0.05 8.76; Si 1.72 -7.16 -4.80; Co -3.49 8.06 -0.44; Si 3.90 0.82 -8.00; Ta 2.98 -8.33 1.53; Co 1.79 5.18 -7.15; Ta -5.77 6.81 1.50; Co -0.41 -7.09 -5.66; Si 0.91 -5.78 -7.04; Co 3.04 2.98 -8.12; N -1.42 2.50 8.73; Co -2.60 5.18 -7.15; N -2.90 0.02 8.74; N 1.50 2.53 8.73; N -1.42 -2.48 8.80; N 2.96 -0.01 8.77; N -4.35 7.58 3.05; N 1.50 -2.45 8.80; N 4.43 -7.51 3.12; Si 6.09 -7.02 -0.48; Si 3.85 -3.55 -7.77; Co 0.87 -0.54 -9.36; Ta 0.04 -8.32 4.50; Ta -4.34 4.17 7.32; Si 3.91 -7.98 -3.39; Ta -1.42 -5.83 7.42; Ta 1.50 -5.83 7.42; Si -0.47 5.25 -8.01; Co 0.84 8.26 -4.81; N -1.42 -7.49 5.97; N -1.41 7.53 5.93; N 1.51 -7.50 5.96; N 1.50 7.52 5.93; Co -4.80 6.09 -5.85; Co -1.33 -5.78 -7.76; Co 3.95 -7.10 -5.66; Co -3.53 -0.51 -9.24; Ta 2.97 -8.33 4.50; Ta -5.80 6.71 4.46; Si 1.72 1.70 -9.65; Co -5.72 7.31 -3.56; Ta 0.05 6.69 7.37; Si -2.66 -2.75 -9.21; N -4.35 2.49 8.71; Si -5.68 8.23 -0.99; Si -1.30 8.20 -5.70; Si -2.64 1.59 -9.60; N 0.05 5.02 8.79; N 0.06 -4.96 8.83; N 4.42 -2.49 8.81; Si -1.35 -0.74 -10.07; Co -3.54 8.25 -4.82; Co 0.86 3.98 -9.38; Co 2.99 -5.83 -7.86; Ta -1.44 -0.73 10.13; Si 0.90 7.41 -7.11; Ta 5.88 -8.31 1.72; Si 1.74 -2.73 -9.82; Ta -2.87 6.68 7.36; Co -0.45 1.54 -10.23; Ta 0.04 1.77 10.23; Co -0.54 -2.88 -9.99; Si 5.26 -5.77 -6.92; Co 0.91 -4.83 -9.21; Co 6.17 -8.03 -2.54; Ta 1.47 -0.73 10.31; Ta 4.43 -5.84 7.46; N -2.89 4.99 8.73; N -4.34 7.53 5.92; Si 6.10 -7.15 -4.79; N 4.43 -7.50 5.98; Si 3.14 -0.59 -10.10; N -2.88 -4.99 8.89; N 2.96 -5.02 8.89; Ta 2.97 1.68 10.10; Si -4.82 5.27 -8.02; Co 1.76 -8.00 -6.96; Ta 0.04 -3.26 10.27; Co -3.50 3.98 -9.42; Ta -2.89 1.66 10.29; Si -3.49 7.43 -7.20; Si -1.26 3.84 -10.15; Co -1.38 7.38 -8.03; Si -1.58 -4.84 -9.81; Ta -1.44 4.19 10.14; Co 3.93 1.67 -10.22; Co 4.07 -2.72 -10.01; Ta 2.93 -3.30 10.23; Ta 0.05 -8.34 7.39; Si -0.41 -7.89 -7.87; Ta 5.89 -8.33 4.53; Ta -4.31 -0.83 10.27; Ta 1.49 4.19 10.32; Ta -2.87 -3.31 10.40; Si 3.10 4.02 -10.15; Co 5.16 -4.84 -8.95; Si 1.73 6.19 -9.46; Si 3.13 -4.82 -9.91; Si -5.66 8.22 -5.69; Ta -5.80 6.68 7.34; Ta 2.97 -8.34 7.40; N -5.80 4.96 8.76; N -1.41 7.48 8.81; N 1.51 7.51 8.81; N 1.49 -7.51 8.82; N -1.41 -7.54 8.87; Si 3.88 -7.91 -7.82; Si -2.64 6.15 -9.73; Ta -4.32 4.10 10.24; Ta -1.39 -5.82 10.26; Co -0.38 6.23 -10.19; Ta 1.47 -5.89 10.33; Co -0.55 -6.80 -10.00; Si 1.75 -6.92 -9.82; Co 6.17 -7.99 -6.95; Ta 0.05 6.71 10.30; N -4.33 7.47 8.75; Co -5.71 7.43 -7.99; Co 0.84 8.39 -9.15; N 4.43 -7.51 8.90; Ta -2.89 6.59 10.29; Ta 5.89 -8.34 7.43; Ta 4.47 -5.84 10.45; Co 4.11 -6.90 -9.97; Co -4.89 6.30 -10.20; Si 6.11 -7.02 -9.14; Co -3.51 8.44 -9.42; Si -1.24 8.48 -10.06; Ta 0.06 -8.44 10.29; Ta -5.75 6.62 10.14; Ta 2.95 -8.38 10.26; Si -5.80 8.56 -10.02; Ta 5.91 -8.39 10.42"}, "notes_on_the_results": {"doubts": ["r²SCAN gives CoSi moments here that are probably that functional's error, and which have moved its values at such interfaces by up to about 30%. So the other methods are the better guide.", "In r²SCAN, at the interface, the cell without the guest is magnetic, which may be an artefact."]}, "run_times": ["relaxations with the learned potential PET-MAD, which propose the guest's sites, 3 runs (128 to 307 atoms): 88 to 2,068 s each on 16 vCPUs (AMD EPYC, Intel Xeon).", "r²SCAN relaxation, 3 runs (128 atoms): 131 to 255 s each on 8 vCPUs (AMD EPYC, Intel Xeon).", "r²SCAN single point, with a search for lower electronic states, in the DFT code, 14 runs (128 to 307 atoms): 32 to 782 s each on one H200.", "r²SCAN single point, with a search for lower electronic states, in the DFT code (128 atoms): 860 s on 16 vCPUs (Intel Xeon).", "PBEsol stresses of the perfect crystal, for its lattice, in the DFT code (8 atoms): 11 s on 16 vCPUs (AMD EPYC).", "PBEsol single point, with a search for lower electronic states, in the DFT code (128 atoms): 236 s on 16 vCPUs (AMD EPYC).", "PBEsol single point, with a search for lower electronic states, in the DFT code, 6 runs (128 to 307 atoms): 21 to 96 s each on one H200.", "RPBE stresses of the perfect crystal, for its lattice, in the DFT code (8 atoms): 11 s on 16 vCPUs (AMD EPYC).", "RPBE single point, with a search for lower electronic states, in the DFT code (128 atoms): 233 s on 16 vCPUs (AMD EPYC).", "RPBE single point, with a search for lower electronic states, in the DFT code, 2 runs (128 to 307 atoms): 24 to 170 s each on one H100.", "r²SCAN relaxation, 16 runs (307 atoms): 26 to 785 s each on one H200.", "r²SCAN relaxation, 9 runs (307 atoms): 803 to 1,599 s each on 16 vCPUs (AMD EPYC, Intel Xeon).", "RPBE single point, with a search for lower electronic states, in the DFT code, 5 runs (307 atoms): 51 to 578 s each on one H200.", "r²SCAN relaxation, 3 runs (307 to 432 atoms): 19 to 288 s each on one H100.", "r²SCAN single point, with a search for lower electronic states, in the DFT code, 4 runs (128 to 432 atoms): 53 to 636 s each on one H100.", "PBEsol single point, with a search for lower electronic states, in the DFT code (307 atoms): 89 s on one H100."]}